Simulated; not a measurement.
{"formula": "SrSeO3", "space_group": "Pnma", "property": "elastic stiffness", "method": {"name": "r²SCAN, from the stresses under strains of about 1% with the atoms relaxed, at 0 K", "program": "dft", "known_error": "In our tests of r²SCAN on semiconductors and insulators without moments, the bulk modulus was typically 6% from the measured one (167 crystals), and the shear modulus 4%, mostly too high (57)."}, "notes": ["The constants are the independent ones, in Voigt's notation, with x along a and y in the plane of a and b.", "The first three moduli are a polycrystal's, as Hill's means of Reuss's and Voigt's bounds, and they give the sound speeds and the Debye temperature. The hydrostatic bulk modulus is a single crystal's, in the limit of zero pressure. The minimum conductivity is Cahill's estimate of what vibrations alone would carry in the same solid fully disordered, at high temperature, and isn't the crystal's.", "An elastically stable crystal can still have unstable vibrations.", "The remaining notes are on the crystal's structure and ground state.", "The gap in r²SCAN is typically 20 to 30% too narrow, by our tests."], "structure": {"cell": {"a": 12.519, "b": 5.475, "c": 4.467}, "sites": [["Sr", "4c", 0.1498, 0.25, 0.0279], ["Se", "4c", 0.421, 0.25, 0.9983], ["O", "4c", 0.4452, 0.25, 0.6241], ["O", "8d", 0.1647, 0.5103, 0.5331]], "relaxed_in": "r²SCAN", "starting_structure": "a calculated one from the Materials Project"}, "values": {"bulk_modulus_GPa": 56.0, "shear_modulus_GPa": 28.9, "young_modulus_GPa": 73.9, "poisson_ratio": 0.28, "elastically_stable": true, "elastic_constants_GPa": {"C11": 93.4, "C12": 20.4, "C13": 29.8, "C22": 112, "C23": 43.8, "C33": 119, "C44": 35.0, "C55": 28.5, "C66": 14.5}, "density_g_per_cm3": 4.65, "hydrostatic_bulk_modulus_GPa": 55.1, "bulk_modulus_bounds_GPa": [55.1, 56.9], "shear_modulus_bounds_GPa": [26.8, 30.9], "universal_anisotropy_index": 0.8, "bulk_over_shear_modulus": 1.94, "young_moduli_along_x_y_z_GPa": [85.0, 94.9, 96.1], "linear_compressibilities_along_x_y_z_per_TPa": [8.08, 5.78, 4.27], "longitudinal_sound_speed_km_per_s": 4.51, "transverse_sound_speed_km_per_s": 2.49, "mean_sound_speed_km_per_s": 2.78, "debye_temperature_K": 333, "minimum_lattice_thermal_conductivity_W_per_m_K": 0.86}, "ground_state": {"method": "r²SCAN", "program": "dft", "energy_above_hull_meV_per_atom": 0, "magnetic_order": "none"}, "run_times": {"this_property": ["r²SCAN relaxation in a fixed cell for the elastic constants, 7 runs (20 atoms, 64 k-points): from 14 s (4 steps) to 26 s (6 steps) on 16 vCPUs (AMD EPYC), summing to 2.5 min."]}}